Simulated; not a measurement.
{"formula": "NdRuSi", "space_group": "P4/nmm", "property": "optical response and colour of a metal", "method": {"name": "r²SCAN", "program": "our DFT code", "known_error": "In our tests on 21 metals, its reflectance near 633 nm missed the measured one by 4 percentage points in the median, but by 19 to 28 in copper, TiN and AuAl₂, and in an earlier test by 38 in VN."}, "notes": ["The spectrum is that of independent particles, without local fields or spin–orbit coupling. The free electrons' damping isn't calculated, but taken as 0.1 eV. The transitions between bands are smeared by 0.1 eV, and their lifetimes, which would smooth peaks and dips, are left out.", "A reflectance is a flat surface's at normal incidence, and the colour is that of its mirror reflection in daylight. They and ε are means over polarisations. The film is free-standing and has that mean ε, and the sunlight is AM1.5G. The sphere is far smaller than the wavelength, and a value for a range is a mean over photon energy. The dip is the lowest clear local minimum from 390 to 750 nm, and its place is only rough.", "The 4f electrons of Nd are held in the core, so every transition from or to them is missing.", "The lowest plasmon is taken as the first energy at which ε₁ rises through zero with an ε₂ under 2, or under 5 if that zero is sharp. The strongest peak of energy loss can lie far higher.", "The remaining notes are on the crystal's structure and ground state.", "Nd is calculated as trivalent, with its 4f electrons held in the core, so their moment and levels are left out. Its PAW file is pslibrary's, regenerated with an added f projector that was set by agreement with VASP."], "values": {"unscreened_plasma_energy_of_free_electrons_eV": 3.5, "least_unscreened_plasma_energy_over_polarisations_eV": 3.27, "polarisation_of_plasmon_and_onset": "along c", "lowest_plasmon_eV": 7.93, "interband_onset_eV": null, "reflectance_percent": {"450 nm": 47, "550 nm": 48, "633 nm": 40, "650 nm": 40}, "permittivity_at_633_nm": {"ε1": 7.8, "ε2": 14}, "dip_in_reflectance": {"wavelength_nm": 640, "reflectance_percent": 40}, "interband_ε2": {"0.5 eV": 50, "0.75 eV": 22, "1 eV": 19, "1.25 eV": 18, "1.5 eV": 14, "2 eV": 14, "3 eV": 10, "5 eV": 10}, "colour_CIELAB": {"L*": 74, "a*": -5, "b*": 0, "C*": 5}, "sunlight_absorbed_by_an_opaque_piece_percent": 50, "daylight_through_a_10_nm_film_percent": 26, "width_of_hyperbolic_range_eV": 0.0, "absorption_of_a_small_sphere_in_water_um2_per_um3": {"400 to 700 nm": 16, "700 to 1350 nm": 7.4}, "mean_interband_ε2_from_800_to_2500_nm": 22}, "structure": {"origin_choice": 2, "cell": {"a": 4.218, "c": 6.95}, "sites": [["Nd", "2c", 0.25, 0.25, 0.3185], ["Ru", "2a", 0.75, 0.25, 0], ["Si", "2c", 0.25, 0.25, 0.8291]], "relaxed_in": "r²SCAN", "starting_structure": "a measured one from the Crystallography Open Database"}, "ground_state": {"method": "r²SCAN", "program": "our DFT code", "energy_above_hull_meV_per_atom": 0, "magnetic_order_without_4f_moments": "none"}, "notes_on_the_results": {"notes": ["The free electrons' plasma energy is 3.50 eV (3.3 across c and 3.9 along c). The plasmon is given for light polarised along c, where the crystal conducts best. That polarisation's ε₁ first rises through zero at 1.81 eV, but with an ε₂ of 7.5 that is too damped to count as a plasmon. The lowest zero that is sharp, or has little loss, is the plasmon at 7.93 eV. By axis, the lowest plasmons are: none under 8 eV (a zero at 0.86 eV is too damped) across c and 7.93 eV (a zero at 1.81 eV is too damped) along c.", "Up to 8 eV, the mean ε₂ of the transitions between bands has local peaks of 18 at 2.2 eV and 11 at 4.8 eV. For light polarised along c, the ε₂ of the transitions between bands is already over 1 at 0.3 eV, the lowest energy that is looked at, so no onset is given. A clear window, in which it stays under 1 just above the plasmon, is looked for only where the plasmon lies under 5 eV.", "At 633 nm, by axis, ε is 9.9 + 17i across c and 3.7 + 7.0i along c. Depending on the polarisation, it reflects 46% across c and 30% along c, a contrast of 16 points.", "Between 0.5 and 5 eV, a small sphere of it in water absorbs with its most prominent peak at 3.61 eV, where its cross-section for each volume is 37 μm² per μm³ and ε is −0.30 + 8.0i for the polarisation that absorbs most. By 5 eV that cross-section has risen further, to 46. The sphere's plasmon needs ε₁ near −3.5 and a small ε₂.", "From 0.86 eV to 1.81 eV, ε₁ is negative for one polarisation and positive for another, and that is the widest of several such stretches. But to count as hyperbolic it has to be larger in size than ε₂ in both, and no such range is 0.05 eV wide. Within that stretch it comes nearest at 1.21 eV, where ε is 9.6 + 16i across c and −15 + 24i along c."]}, "run_times": {"this_property": ["Our DFT code, r²SCAN single point with independent-particle optics (6 atoms, 500 k-points, 56 empty bands): 3.1 min on 4 vCPUs (AMD EPYC)."]}}